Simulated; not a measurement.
{"formula": "TiNbGe", "space_group": "P4/nmm", "property": "optical response and colour of a metal", "method": {"name": "r²SCAN", "program": "dft", "known_error": "In our tests on 21 metals, its reflectance near 633 nm missed the measured one by 4 percentage points in the median, but by 19 to 28 in copper, TiN and AuAl₂, and in an earlier test by 38 in VN."}, "notes": ["The spectrum is that of independent particles, without local fields or spin–orbit coupling. The free electrons' damping isn't calculated, but taken as 0.1 eV. The transitions between bands are smeared by 0.1 eV, and their lifetimes, which would smooth peaks and dips, are left out.", "A reflectance is a flat surface's at normal incidence, and the colour is that of its mirror reflection in daylight. They and ε are means over polarisations. The film is free-standing and has that mean ε, and the sunlight is AM1.5G. The sphere is far smaller than the wavelength, and a value for a range is a mean over photon energy. The dip is the lowest clear local minimum from 390 to 750 nm, and its place is only rough.", "These are the figures of the magnetic order that is given, and can change much with that order. The plasma energy and colour can be far off if the moments are false. Its magnetic order, with its orbitals, has less symmetry than the structure, and so adds to any difference between polarisations. Domains, or warmth, would average that part out.", "The lowest plasmon is taken as the first energy at which ε₁ rises through zero with an ε₂ under 2, or under 5 if that zero is sharp. The strongest peak of energy loss can lie far higher. Over 8 eV ε₁ often grazes zero, so the plasmon can be many eV wide, and another zero could have counted. Its energy hasn't been tested against measurement."], "caution": "The crystal's structure or ground state is in some doubt; see the notes after the results.", "values": {"unscreened_plasma_energy_of_free_electrons_eV": 2.95, "polarisation_of_plasmon_and_onset": "across c", "lowest_plasmon_eV": 18.68, "interband_onset_eV": null, "reflectance_percent": {"450 nm": 53, "550 nm": 50, "633 nm": 52, "650 nm": 53}, "permittivity_at_633_nm": {"ε1": 2.2, "ε2": 20}, "dip_in_reflectance": {"wavelength_nm": 580, "reflectance_percent": 50}, "interband_ε2": {"0.5 eV": 69, "0.75 eV": 50, "1 eV": 39, "1.25 eV": 32, "1.5 eV": 26, "2 eV": 19, "3 eV": 19, "5 eV": 7.9}, "colour_CIELAB": {"L*": 76, "a*": 2, "b*": -2, "C*": 3}, "sunlight_absorbed_by_an_opaque_piece_percent": 43, "daylight_through_a_10_nm_film_percent": 23, "width_of_hyperbolic_range_eV": null, "absorption_of_a_small_sphere_in_water_um2_per_um3": {"400 to 700 nm": 12, "700 to 1350 nm": 4.8}, "mean_interband_ε2_from_800_to_2500_nm": 41}, "structure": {"origin_choice": 2, "cell": {"a": 3.657, "c": 7.353}, "sites": [["Ti", "2a", 0.75, 0.25, 0], ["Nb", "2c", 0.25, 0.25, 0.3684], ["Ge", "2c", 0.25, 0.25, 0.7354]], "relaxed_in": "r²SCAN", "starting_structure": "a calculated one from the Alexandria database"}, "ground_state": {"method": "r²SCAN", "program": "dft", "energy_above_hull_meV_per_atom": 65, "magnetic_order": "antiferromagnetic"}, "notes_on_the_results": {"notes": ["The free electrons' plasma energy is 2.95 eV (3.1 across c and 2.7 along c). The plasmon is given for light polarised across c, where the crystal conducts best. That polarisation's ε₁ first rises through zero at 1.48 eV, but with an ε₂ of 25 that is too damped to count as a plasmon. The lowest zero that is sharp, or has little loss, is the plasmon at 18.68 eV.", "Up to 8 eV, the mean ε₂ of the transitions between bands has a local peak of 11 at 7.1 eV. For light polarised across c, the ε₂ of the transitions between bands is already over 1 at 0.3 eV, the lowest energy that is looked at, so no onset is given. A clear window, in which it stays under 1 just above the plasmon, is looked for only where the plasmon lies under 5 eV.", "At 633 nm, depending on the polarisation, it reflects 51% across c and 53% along c, a contrast of 3 points by the unrounded values.", "The absorption of a small sphere of it in water has no strong, clear peak between 0.5 and 5 eV, but rises to 49 μm² per μm³ by 5 eV. The sphere's plasmon needs ε₁ near −3.5 and a small ε₂.", "From 4.46 eV to 7.11 eV, ε₁ is negative for one polarisation and positive for another, and that is the widest of several such stretches. But to count as hyperbolic it has to be larger in size than ε₂ in both, and no such range is 0.05 eV wide. Within that stretch it comes nearest at 6.88 eV, where ε is −2.9 + 8.2i across c and 3.8 + 11i along c.", "The order of its spins splits polarisations that the structure makes alike, so its contrast between polarisations and any hyperbolic range may owe something to that order, and aren't given as values.", "The remaining notes are on the crystal's structure and ground state.", "The crystal lies 65 meV per atom above another structure of this formula, one from OQMD in space group P-62m.", "DFT often gives a metal weak moments that the real one lacks, so this one's may not be real.", "In its magnetic order, a distortion shifts atoms by up to 0.01 Å, which is averaged out in the structure that is given."]}, "run_times": {"this_property": ["r²SCAN single point with independent-particle optics (12 atoms, 500 k-points, 179 bands, k·p interpolation between the k-points, spin-polarised): 2.3 min on 16 vCPUs (Intel Xeon)."]}}